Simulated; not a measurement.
{"formula": "Sm3BiO7", "space_group": "Cmcm", "property": "effective masses", "method": {"name": "r²SCAN without spin–orbit coupling or phonons, as the bare bands' conductivity masses, averaged over each edge's carriers at 300 K", "program": "Our DFT code and BoltzTraP2 26.3.1", "known_error": "We have no test with 4f electrons in the core, and in our tests against HSE06 with spin–orbit coupling, r²SCAN's mean masses were 8% off for the electrons of 12 semiconductors and 13% off for the holes of nine, which were mostly too light."}, "notes": ["A carrier's mass is the harmonic mean over directions.", "The distance to the next band is the least at one k-point, among the states within 0.1 eV of the edge.", "Spin–orbit coupling on its heavy atoms can change the masses markedly.", "Real 4f levels, which are left out, can lie within the gap, and then take the place of a band edge.", "Coordinates of k are in the reciprocal axes of the conventional cell.", "The remaining notes are on the crystal's structure and ground state.", "Sm is calculated as trivalent, with its 4f electrons held in the core, so their moment and levels are left out. Its PAW file is pslibrary's, regenerated with an added f projector that was set by agreement with VASP.", "Sm's empty 4f level may really lie below the conduction band, and narrow the gap.", "The gap in r²SCAN is typically 20 to 30% too narrow, by our tests.", "The ground state's values with spin–orbit coupling are our DFT code's without it, plus the changes that VASP finds in r²SCAN, since our DFT code can't add it with our PAW files that hold 4f electrons in the core."], "structure": {"cell": {"a": 7.66, "b": 10.856, "c": 7.763}, "sites": [["Sm", "4a", 0, 0, 0], ["Sm", "8g", 0.2338, 0.2656, 0.25], ["Bi", "4b", 0, 0.5, 0], ["O", "4c", 0, 0.1355, 0.25], ["O", "4c", 0, 0.4219, 0.25], ["O", "4c", 0, 0.8696, 0.25], ["O", "16h", 0.2037, 0.3749, 0.529]], "relaxed_in": "r²SCAN", "starting_structure": "a calculated one from the Alexandria database"}, "values": {"electron_mass_mₑ": 0.71, "electron_masses_by_direction_mₑ": {"along b": 0.67, "along a": 0.69, "along c": 0.78}, "electron_density_of_states_mass_mₑ": 0.68, "effective_density_of_conduction_states_at_300_K_per_cm3": 1.4e+19, "conduction_bottom_at": "Γ", "distance_to_the_next_conduction_band_eV": 1.04, "hole_mass_mₑ": 1.9, "hole_masses_by_direction_mₑ": {"along a": 0.88, "along b": 3.3, "along c": 5.7}, "hole_density_of_states_mass_mₑ": 2.4, "effective_density_of_valence_states_at_300_K_per_cm3": 9.3e+19, "valence_top_at": "zone-boundary point k = (0, 1, 0)", "distance_to_the_next_valence_band_eV": 0.0}, "ground_state": {"method": "r²SCAN", "program": "our DFT code", "energy_above_hull_meV_per_atom": 0, "magnetic_order_without_4f_moments": "none"}, "run_times": {"this_property": ["Our DFT code, r²SCAN single point with band energies, 5 runs (22 atoms, 36 k-points): from 14 s (bands at 40 k-points) to 29 s (bands at 320 k-points) on 16 vCPUs (Intel Xeon), summing to 1.9 min.", "BoltzTraP2, band interpolation and Boltzmann transport (22 atoms, 5 bands, 382 irreducible k-points): 4 s on 4 vCPUs (AMD EPYC).", "Together these used 30 vCPU-minutes."]}}